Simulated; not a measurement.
{"formula": "CmO2", "space_group": "Fm-3m", "property": "magnetic moments under pressure", "method": {"name": "r²SCAN, from cells of slightly less and more volume with the shape and atoms relaxed, at 0 K", "program": "dft", "known_error": "In our tests of r²SCAN on three strongly magnetic metals, the net moment's fall with pressure was within 12% of the measured one in two of them, but three times too small in YFe₂, and in 29 crystals whose d ln m/d ln V was 1 or more, another meta-GGA found no magnetic order in half, and typically differed by a factor of two in the rest."}, "notes": ["The values leave out spin–orbit coupling.", "The remaining notes are on the crystal's structure and ground state.", "Nearly all the compounds of Cm from which the hull is built are copies of like elements' compounds, so a missing competing phase is likelier than usual.", "A partly filled 5f shell has several states in r²SCAN, and a calculation can end in one that is up to 0.1 eV per atom above the lowest, with another gap and another ranking of the magnetic orders.", "The ground state's moments on curium are the spins alone, without the orbital moments that spin–orbit coupling brings. The real moments on curium, and their order, may be quite different, or they may vanish.", "r²SCAN can choose the wrong magnetic order in a metal."], "caution": "The crystal's structure or ground state is in some doubt; see the notes after the results.", "structure": {"cell": {"a": 5.42}, "sites": [["Cm", "4a", 0, 0, 0], ["O", "8c", 0.25, 0.25, 0.25]], "relaxed_in": "r²SCAN", "starting_structure": "a measured one from the Crystallography Open Database"}, "values": {"log_moment_slope_with_log_volume": 0.49, "hydrostatic_bulk_modulus_GPa": 167}, "ground_state": {"method": "r²SCAN", "program": "dft", "energy_above_hull_meV_per_atom": 0, "magnetic_order": "ferromagnetic"}, "notes_on_the_results": {"notes": ["With 2% less and more volume (steps of 0.02 in ln V), and the shape and atoms relaxed, in the same magnetic order, the pressure changes by +3.50 and −3.17 GPa, which is a bulk modulus of 167 GPa.", "The integral of the spin density's size, which is 2.27 μB per atom, changes by −0.97% when squeezed and by +0.98% when stretched, so d ln m/d ln V is 0.49. The net moment doesn't change.", "The remaining notes are on the crystal's structure and ground state.", "r²SCAN puts the filled 5f levels of curium too high and the empty ones too low, which can close a gap, and then makes its magnetic order unreliable. Such salts are usually insulators, so the real crystal may well have a gap."]}, "run_times": {"this_property": ["r²SCAN relaxation in a fixed cell, 3 runs (3 atoms, 17×17×17 k-mesh, spin-polarised, 1 step): 9 to 10 s each on 16 vCPUs (AMD EPYC), summing to 29 s."]}}